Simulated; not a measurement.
{"formula": "La3AgO6", "space_group": "P2/m", "property": "Seebeck coefficient against doping and temperature", "of": {"carriers": "electrons"}, "method": {"name": "Boltzmann equation at a constant relaxation time, on HSE06's bands with spin–orbit coupling, as our own script fitted them to its levels and r²SCAN's", "program": "The DFT code and BoltzTraP2 26.3.1", "known_error": "In our only tests with gaps over 1 eV in r²SCAN, on three oxides and TiCoSb, whose gaps reach 2.2 eV, it fell short of all 14 measured coefficients, typically by a third."}, "notes": ["BoltzTraP2 interpolated the bands from 320 k-points that symmetry leaves distinct, and misses further points near the edges by about 1 meV.", "Each mass is that of one parabolic band with as many electrons and the same conductivity or Seebeck coefficient.", "While one sign of carrier conducts, the coefficient depends on how the relaxation time changes with energy, and not on its length. The second set of values has scattering in proportion to the density of states, which in doped crystals missed measurements by more, nearly always falling short, and sometimes had the wrong sign.", "The highest power factor is sought among the dopings of 10¹⁷ to 10²¹ per cm³ that give the coefficient the carriers' own sign, and leave the Fermi level within 0.5 eV of the gap.", "Doping only moves the Fermi level in the static crystal's bands, which is crude at 10²¹ per cm³. Phonon drag and polarons are left out, and whether the crystal can be so doped or so heated isn't calculated.", "The remaining notes are on the crystal's structure and ground state.", "In our tests on oxides and fluorides of Cu or Ag that is beyond divalent, the gap in r²SCAN was typically 45 to 65% narrower than HSE06's, which may itself be too wide."], "caution": "Some of these results are doubtful; see the notes after them.", "values": {"net_doping_per_cm3": [1e+18, 1e+19, 1e+20, 1e+21], "seebeck_coefficient_microvolt_per_K": {"300 K": [-586, -389, -200, -49], "600 K": [-666, -468, -272, -89], "900 K": [-705, -506, -309, -117]}, "seebeck_coefficient_with_scattering_by_density_of_states_microvolt_per_K": {"300 K": [-530, -334, -157, -40], "600 K": [-630, -433, -241, -72], "900 K": [-676, -478, -282, -94]}, "seebeck_coefficient_by_axis_microvolt_per_K": {"best conducting": {"300 K": [-591, -393, -204, -50], "600 K": [-670, -471, -275, -91], "900 K": [-709, -510, -312, -121]}, "second": {"300 K": [-582, -385, -197, -47], "600 K": [-663, -464, -268, -85], "900 K": [-700, -501, -304, -110]}, "third": {"300 K": [-544, -346, -152, -12], "600 K": [-607, -408, -211, -38], "900 K": [-644, -446, -248, -64]}}, "conductivity_over_relaxation_time_1e18_per_ohm_m_s": {"300 K": [0.02, 0.2, 2.0, 17], "600 K": [0.019, 0.19, 1.8, 17], "900 K": [0.017, 0.17, 1.7, 15]}, "conductivity_over_relaxation_time_by_axis_1e18_per_ohm_m_s": {"best conducting": {"300 K": [0.042, 0.42, 4.2, 39], "600 K": [0.04, 0.4, 4.0, 37], "900 K": [0.038, 0.38, 3.8, 35]}, "second": {"300 K": [0.015, 0.15, 1.5, 13], "600 K": [0.014, 0.14, 1.4, 12], "900 K": [0.013, 0.13, 1.2, 11]}, "third": {"300 K": [0.0029, 0.029, 0.25, 0.79], "600 K": [0.0018, 0.017, 0.16, 0.73], "900 K": [0.0012, 0.012, 0.11, 0.65]}}, "fermi_level_above_the_conduction_band_bottom_eV": {"300 K": [-0.11, -0.05, 0.02, 0.17], "600 K": [-0.28, -0.16, -0.03, 0.16], "900 K": [-0.46, -0.28, -0.1, 0.15]}, "conductivity_mass_in_electron_masses": {"300 K": [1.4, 1.4, 1.4, 1.6], "600 K": [1.5, 1.5, 1.5, 1.7], "900 K": [1.6, 1.6, 1.6, 1.8]}, "seebeck_mass_in_electron_masses": {"300 K": [2.1, 2.1, 2.1, 1.6], "600 K": [1.9, 1.9, 1.9, 1.6], "900 K": [1.7, 1.7, 1.7, 1.5]}, "highest_power_factor_over_relaxation_time_1e10_W_per_m_K2_s": {"300 K": 8.6, "600 K": 18, "900 K": 25}, "doping_at_that_power_factor_per_cm3": {"300 K": 2e+20, "600 K": 4e+20, "900 K": 5e+20}, "seebeck_coefficient_at_that_power_factor_microvolt_per_K": {"300 K": -150, "600 K": -167, "900 K": -176}, "gap_of_these_bands_eV": 2.47}, "structure": {"cell": {"a": 3.979, "b": 5.754, "c": 6.978, "beta": 104.16}, "sites": [["Ag", "1a", 0, 0, 0], ["La", "1c", 0, 0, 0.5], ["La", "2n", 0.3854, 0.5, 0.2258], ["O", "2l", 0.5, 0.2538, 0.5], ["O", "4o", 0.1375, 0.2487, 0.8332]], "relaxed_in": "r²SCAN", "starting_structure": "a calculated one, made by putting other elements into a structure from the Materials Project or the Crystallography Open Database and relaxing it with the learned potential PET-OMat"}, "ground_state": {"method": "r²SCAN", "program": "dft", "energy_above_hull_meV_per_atom": 0, "magnetic_order": "none"}, "notes_on_the_results": {"notes": ["The bands are r²SCAN's, corrected by a fit to HSE06's own levels at 70 k-points. Near the edges the fit misses a point that is left out of it by about 12 meV, on average.", "The bands have a gap of 2.47 eV, against a gap of 1.42 eV in r²SCAN with spin–orbit coupling. HSE06 places f bands only roughly, so these results would be unreliable if the narrow f bands of La lay near a band edge, which this calculation doesn't tell.", "Within 0.3 eV of their bottom, the conduction bands have minima at the zone-boundary point k = (0, 0.5, 0.5) (one valley). Here k is in the reciprocal axes of the conventional cell. Near the valence band's top the fit misses one of HSE06's own levels by 41 meV. Valleys with a barrier of under 15 meV between them count as one.", "The values without an axis are for grains of all orientations side by side. In so low a symmetry the axes are the conductivity's principal ones, which are found anew at each doping and temperature. It can conduct under 5% as well along the third as it does at best, so the coefficient there is of little use.", "The remaining notes are on the crystal's structure and ground state.", "The crystal's relaxation began in space group P-1 with 10 atoms in the primitive cell, and ended within 0.03 Å of the higher symmetry of space group P2/m."]}, "run_times": {"this_property": ["r²SCAN+SOC single point with band energies, 5 runs (10 atoms, 60 k-points): from 10 s (bands at 7 k-points) to 29 s (bands at 123 k-points) on 16 vCPUs (AMD EPYC), summing to 93 s.", "Gaussian-process model of a hybrid's correction to the bands, 4 runs: 2 to 3 s each on 4 vCPUs (AMD EPYC), summing to 10 s.", "HSE06+SOC single point with band energies, 3 runs (10 atoms, 32 k-points, light settings): from 68 s (bands at 20 k-points) to 75 s (bands at 16 k-points) on 16 vCPUs (AMD EPYC), summing to 3.5 min.", "BoltzTraP2, band interpolation and Boltzmann transport (10 atoms, 11 bands, 320 irreducible k-points): 5 s on 4 vCPUs (AMD EPYC).", "BoltzTraP2, band interpolation and search for valleys (10 atoms, 11 bands, 320 irreducible k-points): 3 s on 4 vCPUs (AMD EPYC).", "Together these used 83 vCPU-minutes."]}}